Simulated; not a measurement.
{"formula": "ScMg5In2", "space_group": "Amm2", "property": "electric field gradients and quadrupole couplings", "method": {"name": "r²SCAN", "program": "dft", "known_error": "In our tests on 74 crystals, 83 quadrupole couplings of various elements lay typically 10% from the measured ones, and within 25% four times in five, though small ones can be far off."}, "notes": ["The gradients are for atoms at rest. Vzz is the tensor's principal value of largest size. A coupling is the size of eQVzz/h, for the isotope's tabulated quadrupole moment Q (Stone, IAEA, INDC(NDS)-0833, 2021). A site's number counts its element's sites in the structure's order.", "Spin–orbit coupling is left out, which can move the gradients at and beside In. In our tests it moved some heavy elements' by next to nothing, and Bi's in Bi₂Se₃ by over half."], "caution": "Some of these results are doubtful; see the notes after them.", "structure": {"cell": {"a": 5.013, "b": 6.213, "c": 11.36}, "sites": [["Sc", "2a", 0, 0, 0], ["Mg", "2b", 0.5, 0, 0.3535], ["Mg", "4d", 0, 0.2464, 0.2555], ["Mg", "4e", 0.5, 0.2465, 0.1015], ["In", "2a", 0, 0, 0.512], ["In", "2b", 0.5, 0, 0.8481]], "relaxed_in": "r²SCAN", "starting_structure": "a calculated one from the Open Quantum Materials Database"}, "values": {"sites": {"Sc": {"Vzz_1e21_V_per_m2": 1.48, "asymmetry": 0.02, "isotope": "45Sc", "quadrupole_coupling_size_MHz": 7.88, "highest_NQR_line_MHz": 1.69}, "Mg1": {"Vzz_1e21_V_per_m2": -0.01}, "Mg2": {"Vzz_1e21_V_per_m2": -1.04, "asymmetry": 0.4, "isotope": "25Mg", "quadrupole_coupling_size_MHz": 4.99, "highest_NQR_line_MHz": 1.46}, "Mg3": {"Vzz_1e21_V_per_m2": -0.42, "asymmetry": 0.52, "isotope": "25Mg", "quadrupole_coupling_size_MHz": 2.02, "highest_NQR_line_MHz": 0.579}, "In1": {"Vzz_1e21_V_per_m2": -10.7, "asymmetry": 0.36, "Vzz_axis": "along b (towards a neighbouring Sc)", "isotope": "115In", "quadrupole_coupling_size_MHz": 200, "highest_NQR_line_MHz": 32.9}, "In2": {"Vzz_1e21_V_per_m2": -8.68, "asymmetry": 0.49, "Vzz_axis": "along a", "isotope": "115In", "quadrupole_coupling_size_MHz": 162, "highest_NQR_line_MHz": 26.5}}}, "ground_state": {"method": "r²SCAN", "program": "dft", "energy_above_hull_meV_per_atom": 38, "magnetic_order": "none"}, "notes_on_the_results": {"notes": ["By Löwdin's projections, In1's p orbital along the axis of Vzz holds 1.22 electrons, and the two across it 1.19 each on average; In2's p orbital along the axis of Vzz holds 1.23 electrons, and the two across it 1.15 each on average. These counts move charge from anions to cations, so they compare only between sites with like neighbours, and to about 0.03 electron. In our tests an imbalance of under 0.2 electron followed the gradient poorly.", "At Sc, Mg1, Mg2 and Mg3, a coarser mesh of k-points may change the gradient by up to a quarter, or by 0.04 × 10²¹ V/m² where it is small.", "At Mg1 the asymmetry comes out as 0.88, and 25Mg's coupling and highest NQR line as 0.066 and 0.018 MHz. Only Vzz is given as a value, and it shows only that the gradient is near zero, since in a metal so small a one may be mostly the k-mesh's noise.", "Where the asymmetry is near 1, Vzz's sign and axis say little."]}, "run_times": {"this_property": ["r²SCAN single point with electric field gradients, 2 runs (8 atoms): 14 s (1,100 k-points) and 27 s (2,400 k-points) on 16 vCPUs (AMD EPYC).", "r²SCAN single point (8 atoms, 504 k-points): 31 s on 4 vCPUs (AMD EPYC).", "Together these used 13 vCPU-minutes."]}}